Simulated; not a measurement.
{"formula": "Li2MnIrO6", "space_group": "C2", "property": "refractive index and optical absorption", "method": {"name": "r²SCAN+U by independent particles, moved to HSE06's gap, without excitons, local fields, phonons or spin–orbit coupling", "program": "dft", "known_error": "We have no test on magnets, and in our tests on 54 other crystals with direct gaps over 1.2 eV, it missed the refractive index measured below the gap by 3% on average."}, "notes": ["Spin–orbit coupling, which is left out, may change the gap and this spectrum.", "The onsets share the error of HSE06's gap. In our tests on 44 magnetic insulators of 3d metals, HSE06 missed the measured gap, mostly an edge of absorption, by 0.7 eV on average, and was usually too wide.", "The remaining notes are on the crystal's structure and ground state.", "The magnetic orders were compared without spin–orbit coupling, which is strong on Ir, and can change which is lowest.", "r²SCAN+U can choose the wrong magnetic order, or give one to a crystal that really has none."], "caution": "Some of these results are doubtful; see the notes after them.", "values": {"refractive_index_at_long_wavelengths": 2.53, "electronic_permittivity": 6.4, "refractive_index_at_589_nm": 2.96, "refractive_index_at_589_nm_by_polarisation": {"along a": 2.87, "perpendicular to the ab plane": 2.97, "along b": 3.03}, "birefringence_at_long_wavelengths": 0.28, "birefringence_at_589_nm": 0.166, "abbe_number": null, "onset_of_direct_absorption_at_1_per_μm_eV": 2.0, "onset_above_band_gap_eV": 0.17, "onset_of_direct_absorption_at_10_per_μm_eV": 2.39, "direct_absorption_at_589_nm_per_μm": 5.0, "efficiency_of_an_ideal_solar_cell_0.5_μm_thick_by_direct_absorption_percent": 19.1}, "structure": {"cell": {"a": 4.91, "b": 8.896, "c": 4.927, "beta": 105.62}, "sites": [["Li", "2a", 0, 0, 0], ["Li", "2a", 0, 0.2981, 0], ["Mn", "2b", 0, 0.8169, 0.5], ["Ir", "2b", 0, 0.4917, 0.5], ["O", "4c", 0.2036, 0.6551, 0.7198], ["O", "4c", 0.2413, 0.9593, 0.7288], ["O", "4c", 0.2514, 0.8449, 0.2726]], "relaxed_in": "r²SCAN+U (U = 1.7 eV on Mn)", "starting_structure": "a calculated one from the Open Quantum Materials Database"}, "ground_state": {"method": "r²SCAN+U", "program": "dft", "energy_above_hull_meV_per_atom": 75, "magnetic_order": "antiferromagnetic"}, "notes_on_the_results": {"notes": ["Every transition is moved up by 1.18 eV, which makes the least direct gap 2.00 eV, as in HSE06. The band gap in HSE06 is 1.84 eV, and without phonons nothing is absorbed between the two.", "The transition across r²SCAN+U's least direct gap is forbidden or nearly so: its Kane energy 2|p|²/m is under 0.01 eV. No transition at that point up to 3.0 eV higher has a mean Kane energy of 1 eV.", "The polarisations' onsets lie close together: their spread, from where one reaches 1 per μm to where all do, is 0.03 eV.", "Up to 9 eV, the mean ε₂, smoothed by 0.1 eV, has peaks of 7.4 at 3.3 eV, 4.7 at 5.9 eV and 7.9 at 8.3 eV.", "Light of 589 nm lies above the direct gap, so the index there is the real part of a complex one, which we haven't tested and which can change fast with the wavelength. The mean index rises by 0.3154 from 656 to 486 nm, for an Abbe number of 6.2, which doesn't count, since the crystal absorbs at or near those wavelengths.", "Sunlight (AM1.5G) offers 18.6 mA/cm² above the band gap of 1.84 eV, of which a film 500 nm thick on a mirror, with no reflection at its front, absorbs 13.6 by direct transitions. With only the radiative loss of a perfect absorber with that gap, a film's efficiency would be 19.1%. That is as uncertain as the absorption near the edge.", "The shift exceeds the gap that it corrects, so the strength of the absorption near the edge is uncertain. Where that absorption is strong, the index is uncertain too, even at long wavelengths. In a magnet one shift for all transitions is crude, and those within an ion's own shell, which colour many such crystals, are missing. If p, d or f levels of Ir form a band edge, spin–orbit coupling mixes them, which can brighten a weak or forbidden transition, though not one that parity forbids.", "HSE06 can hold up moments and open a false gap in a compound of a 4d or 5d metal that is really a metal, as many ruthenates and molybdates are.", "The remaining notes are on the crystal's structure and ground state.", "The crystal has moments on Ir, which has no U, and in our tests on such compounds the gap in r²SCAN+U was typically a third of HSE06's."]}, "run_times": {"this_property": ["HSE06 single point with band energies (20 atoms, 45 k-points, bands at 6 k-points, spin-polarised): 3.6 min on 16 vCPUs (Intel Xeon).", "r²SCAN+U single point with independent-particle optics (20 atoms, 225 k-points, 144 bands, k·p interpolation between the k-points, spin-polarised): 5.0 min on 16 vCPUs (Intel Xeon).", "r²SCAN+U single point with independent-particle optics (20 atoms, 225 k-points, 1 k-point for the optics, 45 empty bands, spin-polarised): 94 s on 16 vCPUs (Intel Xeon).", "Together these used 2.7 vCPU-hours."]}}